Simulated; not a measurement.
{"formula": "TlTaWO6", "space_group": "Ima2", "property": "electric field gradients and quadrupole couplings", "method": {"name": "r²SCAN", "program": "dft", "known_error": "In our tests on 74 crystals, 83 quadrupole couplings of various elements lay typically 10% from the measured ones, and within 25% four times in five, though small ones can be far off."}, "notes": ["The gradients are for atoms at rest. Vzz is the tensor's principal value of largest size. A coupling is the size of eQVzz/h, for the isotope's tabulated quadrupole moment Q (Stone, IAEA, INDC(NDS)-0833, 2021). A site's number counts its element's sites in the structure's order.", "Spin–orbit coupling is left out, which can move the gradients at and beside Tl, Ta and W. In our tests it moved some heavy elements' by next to nothing, and Bi's in Bi₂Se₃ by over half.", "We haven't compared a gradient at Tl and W with measurement, so the known error doesn't cover it.", "The remaining notes are on the crystal's structure and ground state.", "In a wide-gap oxide of Ti, V, Nb, Ta, Mo or W, the gap in r²SCAN is typically 0 to 15% below the measured edge of absorption, by our tests.", "With spin–orbit coupling a gap in r²SCAN is usually too narrow, so it needn't be nearer the real one than the gap without."], "caution": "The crystal's structure or ground state is in some doubt; see the notes after the results.", "structure": {"cell": {"a": 7.339, "b": 10.179, "c": 7.562}, "sites": [["Tl", "4b", 0.25, 0.1465, 0], ["Ta", "4a", 0, 0, 0.3906], ["W", "4b", 0.25, 0.7429, 0.1666], ["O", "4b", 0.25, 0.0673, 0.3701], ["O", "4b", 0.25, 0.6809, 0.3839], ["O", "8c", 0.0686, 0.629, 0.696], ["O", "8c", 0.0696, 0.6291, 0.0648]], "relaxed_in": "r²SCAN", "starting_structure": "a calculated one from the Materials Project"}, "values": {"sites": {"Tl": {"Vzz_1e21_V_per_m2": 9.16, "asymmetry": 0.13}, "Ta": {"Vzz_1e21_V_per_m2": -10.9, "asymmetry": 0.58, "isotope": "181Ta", "quadrupole_coupling_size_MHz": 832, "highest_NQR_line_MHz": 172}, "W": {"Vzz_1e21_V_per_m2": 32.6, "asymmetry": 0.07}, "O1": {"Vzz_1e21_V_per_m2": 0.63, "asymmetry": 0.47, "Vzz_axis": "along a", "isotope": "17O", "quadrupole_coupling_size_MHz": 0.39, "highest_NQR_line_MHz": 0.112}, "O2": {"Vzz_1e21_V_per_m2": 2.2, "asymmetry": 0.17, "Vzz_axis": "at 39° to its shortest bond (to W)", "isotope": "17O", "quadrupole_coupling_size_MHz": 1.36, "highest_NQR_line_MHz": 0.406}, "O3": {"Vzz_1e21_V_per_m2": 2.76, "asymmetry": 0.25, "Vzz_axis": "at 28° to its shortest bond (to W)", "isotope": "17O", "quadrupole_coupling_size_MHz": 1.71, "highest_NQR_line_MHz": 0.507}, "O4": {"Vzz_1e21_V_per_m2": 2.86, "asymmetry": 0.09, "Vzz_axis": "towards a neighbouring W", "isotope": "17O", "quadrupole_coupling_size_MHz": 1.77, "highest_NQR_line_MHz": 0.53}}}, "ground_state": {"method": "r²SCAN", "program": "dft", "energy_above_hull_meV_per_atom": 0, "magnetic_order": "none"}, "notes_on_the_results": {"notes": ["By Löwdin's projections, O2's p orbital along the axis of Vzz holds 1.58 electrons, and the two across it 1.62 each on average; O3's p orbital along the axis of Vzz holds 1.59 electrons, and the two across it 1.67 each on average; O4's p orbital along the axis of Vzz holds 1.59 electrons, and the two across it 1.67 each on average. These counts move charge from anions to cations, so they compare only between sites with like neighbours, and to about 0.03 electron. In our tests an imbalance of under 0.2 electron followed the gradient poorly.", "The remaining notes are on the crystal's structure and ground state.", "The crystal's relaxation moved far from the starting structure."]}, "run_times": {"this_property": ["r²SCAN single point with electric field gradients (18 atoms, 5×5×5 k-mesh): 16 s on 4 vCPUs (AMD EPYC).", "r²SCAN single point (18 atoms, 5×5×5 k-mesh): 21 s on 4 vCPUs (AMD EPYC).", "Together these used 2.5 vCPU-minutes."]}}